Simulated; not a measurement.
{"formula": "MnFeTe2", "space_group": "P-4m2", "property": "surface energy and band edges", "of": {"face": "(0 0 1)", "termination": "Te, with MnFe at 1.71 Å beneath it as cut"}, "method": {"name": "r²SCAN+rVV10 on a slab, with HSE06 for the band edges that are marked so", "program": "dft", "known_error": "Magnets with a gap are untested, and on ten faces of other crystals ionisation energies were on average 0.8 eV too low in r²SCAN and 0.4 eV off in HSE06, and up to 1.7 and 1.1 too low."}, "notes": ["The slab was started in the crystal's magnetic order, and no other was tried at the face.", "Layers, chains or molecules can stay where the learned potential left them, with forces under the limit, so the outer atoms' moves are unsure.", "The moments are sizes, for each element's outermost atoms, however deep those lie. Each is within a sphere whose radius is about 0.4 of its atom's shortest bond, so a change in that bond at the face changes the value by that alone.", "The cut breaks no bond between nearest neighbours.", "The slab's atoms weren't shaken in DFT, so any distortion that orders the orbitals at the face may have been missed. In our tests with a U on six faces whose ions have a choice of orbitals, shaking lowered two surface energies, by 12 and 23%.", "The slab is bare and stoichiometric. A learned potential (PET-OMat) chose its cut and starting positions, from which r²SCAN+rVV10 relaxed it, with its middle held. A reconstruction may have been missed.", "The values leave out spin–orbit coupling.", "The remaining notes are on the crystal's structure and ground state.", "r²SCAN's large moments can open a gap in a chalcogenide or pnictide of Fe, Co or Ni that is really a metal, as FeSe is, though a real gap may also be over twice as wide.", "r²SCAN+rVV10 can choose the wrong magnetic order, or give one to a crystal that really has none."], "caution": "The crystal's structure or ground state is in some doubt; see the notes after the results.", "values": {"surface_energy_J_per_m2": 0.17, "cleavage_energy_meV_per_A2": 20.6, "ionisation_energy_eV": 5.1, "electron_affinity_eV": 4.47, "ionisation_energy_hse06_eV": 5.57, "electron_affinity_hse06_eV": 3.97, "gap_at_face_eV": 0.64, "tensile_surface_stress_averaged_over_directions_N_per_m": 0.0, "outer_atoms_move_out_from_slab_middle_A": {"Te": 0.01}, "moment_within_spheres_of_topmost_atoms_μB": {"Mn": 3.99, "Fe": 3.22}, "their_moment_within_spheres_in_the_crystal_μB": {"Mn": 3.98, "Fe": 3.21}}, "structure": {"cell": {"a": 4.12, "c": 6.298}, "sites": [["Mn", "1a", 0, 0, 0], ["Fe", "1b", 0.5, 0.5, 0], ["Te", "2g", 0, 0.5, 0.2716]], "relaxed_in": "r²SCAN+rVV10", "starting_structure": "a calculated one from the Alexandria database", "slab": {"atoms": 24, "thickness_A": 18.9, "surface_cell": {"a": 5.67, "b": 5.98, "gamma": 90.0}}}, "ground_state": {"method": "r²SCAN+rVV10", "program": "dft", "energy_above_hull_meV_per_atom": 71, "magnetic_order": "antiferromagnetic", "kind_of_order_is_decided_in_this_method": false}, "notes_on_the_results": {"notes": ["The remaining notes are on the crystal's structure and ground state.", "The magnetic order is undecided, since the states that were compared may fill their orbitals differently.", "In its magnetic order, a distortion strains the crystal by up to 2.7%, which is averaged out in the structure that is given."]}, "run_times": {"this_property": ["The learned potential PET-OMat, first guess at the structure, which DFT may not use (8 atoms): 12 s on 4 vCPUs (AMD EPYC).", "The learned potential PET-OMat, screening and relaxations of candidate slabs (at most 96 atoms, 12 faces): 2.5 min on 16 vCPUs (Intel Xeon).", "r²SCAN+rVV10 relaxation in a fixed cell, 2 runs (16 k-points, spin-polarised, cell with vacuum): 25 s (16 atoms, 4 steps) and 30 s (24 atoms, 2 steps) on 16 vCPUs (Intel Xeon).", "r²SCAN+rVV10 single point, 2 runs (25 k-points, spin-polarised, cell with vacuum): 23 s (16 atoms) and 37 s (24 atoms) on 16 vCPUs (Intel Xeon).", "r²SCAN+rVV10 single point, 2 runs (spin-polarised): 37 s (16 atoms, 9 k-points, cell with vacuum) and 60 s (8 atoms, 150 k-points) on 4 vCPUs (Intel Xeon).", "r²SCAN+rVV10 single point with band energies (24 atoms, 25 k-points, bands at 28 k-points, spin-polarised, cell with vacuum): 68 s on 16 vCPUs (Intel Xeon).", "r²SCAN+rVV10 single point with band energies, 2 runs (8 atoms, bands at 1 k-point, spin-polarised): 14 s (32 k-points) and 24 s (5×5×5 k-mesh) on 4 vCPUs (Intel Xeon).", "HSE06 single point with band energies (8 atoms, 32 k-points, bands at 6 k-points, spin-polarised): 35 s on 16 vCPUs (AMD EPYC).", "HSE06 single point (16 atoms, 9 k-points, spin-polarised, cell with vacuum): 2.3 min on 16 vCPUs (Intel Xeon).", "Together these used 2.4 vCPU-hours."]}}